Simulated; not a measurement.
{"formula": "LaNiIr", "space_group": "C2/m", "property": "Mössbauer parameters", "of": {"nucleus": "193Ir"}, "method": {"name": "r²SCAN", "program": "dft", "known_error": "These runs use's own PAW data, which differ from the ground state's."}, "notes": ["Spin–orbit coupling is left out, which can move the gradients at and beside Ir. In our tests it moved some heavy elements' by next to nothing, and Bi's in Bi₂Se₃ by over half."], "values": {"sites": {"Ir1": {"isomer_shift_mm_per_s": 1.39, "quadrupole_splitting_mm_per_s": 4.36, "Vzz_1e21_V_per_m2": 28.2, "asymmetry": 0.06, "Vzz_axis": "along a"}, "Ir2": {"isomer_shift_mm_per_s": 1.26, "quadrupole_splitting_mm_per_s": -4.99, "Vzz_1e21_V_per_m2": -29.8, "asymmetry": 0.74, "Vzz_axis": "at 51° to its shortest bond (to Ni)"}}, "mean_isomer_shift_mm_per_s": 1.33}, "structure": {"cell": {"a": 9.761, "b": 4.251, "c": 5.496, "beta": 97.65}, "sites": [["La", "4i", 0.3002, 0, 0.2616], ["Ni", "4i", 0.4347, 0, 0.7759], ["Ir", "2a", 0, 0, 0], ["Ir", "2c", 0, 0, 0.5]], "relaxed_in": "r²SCAN", "starting_structure": "a calculated one from the Alexandria database"}, "ground_state": {"method": "r²SCAN", "program": "dft", "energy_above_hull_meV_per_atom": 80, "magnetic_order": "none"}, "notes_on_the_results": {"notes": ["The parameters are for atoms at rest. Velocities are for the γ ray of 73 keV. The splitting has the sign of eQVzz, for the ground level's tabulated quadrupole moment Q of +751 mb (Stone, IAEA, INDC(NDS)-0833, 2021). A site's number counts its element's sites in the structure's order.", "By Löwdin's projections in the DFT code, Ir1's d orbitals hold 8.05 electrons, and dxy + dx²−y² − (dxz + dyz)/2 − dz² is −0.30, with z along the axis of Vzz; Ir2's d orbitals hold 8.05 electrons, and dxy + dx²−y² − (dxz + dyz)/2 − dz² is +0.18, with z along the axis of Vzz. These counts move charge from anions to cations, so they compare only between sites with like neighbours, and to about 0.03 electron. A positive imbalance makes Vzz more positive, but uneven p orbitals, which aren't counted, often outweigh it.", "The isomer shift is against Ir metal, from the density at the nucleus by a straight line that is fitted to the measured shifts of 7 sites. So few sites make the known error itself unsure, and five of them are complex ions, which we calculated in salts of our own choice.", "The remaining notes are on the crystal's structure and ground state.", "Another structure of this formula, one from Alexandria in space group Imma, lies 74 meV per atom below the crystal."]}, "run_times": {"this_property": ["r²SCAN single point with electric field gradients (6 atoms, 3,600 k-points): 29 s on 16 vCPUs (Intel Xeon).", "r²SCAN single point with electric field gradients on a coarser k-mesh as a check (6 atoms, 1,764 k-points): 81 s on 4 vCPUs (Intel Xeon).", "r²SCAN single point (6 atoms, 864 k-points): 54 s on 4 vCPUs (Intel Xeon).", "Together these used 17 vCPU-minutes."]}}